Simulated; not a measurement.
{"formula": "Sc2MgCo5B2", "space_group": "P4/mbm", "property": "Bader charges", "method": {"name": "r²SCAN, with Bader's analysis of the density", "program": "our DFT code", "known_error": "In our tests on over 100 crystals, our DFT code's and VASP's mean charges of an element differed by 0.01 e in the median, and by about 0.3 e at most, in perchlorates, where our DFT code's match a calculation with all the electrons."}, "notes": ["Sites are numbered by element in the order of the structure's list, and are given only where an element's atoms differ by 0.05 e or more.", "A Bader charge is not an oxidation state: in a salt it's usually smaller, and in an alloy it also counts how the atoms share the space.", "Our own script averages the atoms' charges, and gives any maximum of the density on a bond between two like atoms of a non-metal or metalloid to those atoms.", "Electrons between the atoms, as in an electride, count as an atom's unless the density has a maximum there.", "The remaining notes are on the crystal's structure and ground state.", "r²SCAN puts the magnetic metals Cr, Fe and Co too low in energy beside many of their compounds, so one that has been made can seem unstable, most of all where that element is among its competing phases.", "r²SCAN can give a metal moments that are too large, or that the real one lacks, and can choose the wrong order."], "structure": {"cell": {"a": 8.867, "c": 2.939}, "sites": [["Sc", "4g", 0.1765, 0.6765, 0], ["Mg", "2a", 0, 0, 0], ["Co", "2c", 0, 0.5, 0.5], ["Co", "8j", 0.0698, 0.2296, 0.5], ["B", "4g", 0.3799, 0.8799, 0]], "relaxed_in": "r²SCAN", "starting_structure": "a calculated one from the Alexandria database"}, "values": {"mean_charges_e": {"Sc": 1.54, "Mg": 1.55, "Co": -0.71, "B": -0.55}, "charges_of_unlike_sites_e": {"Co1": -0.27, "Co2": -0.82}, "mean_basin_volumes_Å3": {"Sc": 9.8, "Mg": 5.2, "Co": 14.8, "B": 8.4}}, "ground_state": {"method": "r²SCAN", "program": "our DFT code", "energy_above_hull_meV_per_atom": 56, "magnetic_order": "ferrimagnetic", "kind_of_order_is_decided_in_this_method": false}, "run_times": {"this_property": ["Our DFT code, r²SCAN single point with Bader charges (20 atoms, 384 k-points, spin-polarised): 2.3 min on 16 vCPUs (AMD EPYC)."]}}